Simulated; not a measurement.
{"material": "amorphous Si₀.₉Al₀.₁O₁.₁₉N₀.₅₁ on GaN", "family": "amorphous insulators on GaN and silicon carbide", "design": {"channel": "GaN", "host": "Si", "guest": "Al", "share": 0.1, "nitrogen": 0.3}, "what": "one periodic stack of amorphous Si₀.₉Al₀.₁O₁.₁₉N₀.₅₁ and GaN(0001), with two interfaces", "formula": "Al5Ga120H18N147O62Si43", "method": "Quenched from the melt with the learned potential PET-MAD, and partly relaxed in r²SCAN with the channel's inner planes held. The barriers use this stack's line-up, HSE06 edges for the channel, and dielectric-dependent PBE0 edges for the vibrating glass. The channel is two mirrored halves, whose backs are capped with hydrogen and face each other across a gap.", "check_against_measurements": {"summary": "Barriers for holes were compared with 18 photoemission values from three groups, mostly of simple oxides on GaN. A change of insulator within one group's values was 0.63 eV off, against 1.03 eV for predicting no change, but among the metal oxides alone it was hardly better than predicting no change. Barriers for electrons failed the same check (1.6 eV off, no better than no change), and oxynitrides, the interface's own dipole and the other properties are unchecked.", "properties": {"barrier for holes": {"bar": "missed, with an error in a change of 0.63 eV, where 0.5 was allowed and predicting no change gives 1.03", "least_change_taken_as_resolved": "0.65 eV"}}, "failed": {"barrier for electrons": "an error in a change of 1.63 eV, against a bar of 0.50 and 1.60 for predicting no change"}}, "known_limit": "Against 12 measured cases on GaN and SiC, ten of this method's conduction edges were within about 0.8 eV, as often high as low. MgO's was about 3 eV too low, and that of an oxide of Al and Ti 1.5 eV too high. So a change in the barrier for electrons between insulators was no better than predicting none.", "caveats": ["By our own rule, a cell is partly crystallised if its cations' strongest Bragg peak is over half a perfect crystal's. Glassy ones have 0.15 to 0.4 of it, and some lie between.", "The hybrid's gaps of these glasses can miss those of real films by about 2 eV either way. Silica's is 9.9 eV against a measured 8.9 (Afanas'ev and Stesmans, 2000), and MgO's barriers on GaN are 2.3 eV for holes and 0.1 for electrons, against a measured 1.2 and 2.8 (Supardan and colleagues, 2019)."], "against_photoemission": "This very pair wasn't compared. In the check's SiO₂ on GaN, the barrier for holes is within 0.1 eV of the median of 2 series of measurements (whose values span 1.2 eV). Nitrogen moves the valence edge, and this design may miss by another amount.", "quench_ps": 13.8, "partly_crystallised": false, "strongest_bragg_peak_of_the_cations": 0.275, "barriers_ev": {"electrons": 2.687, "holes": 1.263}, "r2scan_gap_at_one_k_point_ev": 1.199, "largest_force_left_ev_angstrom": 0.049, "structure_from_learned_potential": {"lattice_angstrom": [[9.567, 5.524, 0.0], [-9.567, 5.524, 0.0], [0.0, 0.0, 47.946]], "sites_fractional": [["Ga", 0.9956, 0.4953, 0.5828], ["Ga", 0.1671, 0.8302, 0.5865], ["Ga", 0.0018, 0.9978, 0.5867], ["Ga", 0.1614, 0.3279, 0.585], ["Ga", 0.3273, 0.6664, 0.5829], ["Ga", 0.337, 0.1667, 0.5854], ["Ga", 0.4978, 0.5057, 0.5875], ["Ga", 0.6663, 0.8376, 0.5844], ["Ga", 0.5015, 0.0005, 0.5834], ["Ga", 0.6636, 0.3347, 0.5828], ["Ga", 0.8337, 0.6667, 0.5849], ["Ga", 0.835, 0.1676, 0.5828], ["N", 0.1599, 0.6643, 0.571], ["N", 0.3328, 0.9969, 0.5721], ["N", 0.1696, 0.164, 0.5721], ["N", 0.329, 0.4967, 0.5723], ["N", 0.4979, 0.8346, 0.5699], ["N", 0.4971, 0.3393, 0.5721], ["N", 0.6672, 0.6687, 0.5729], ["N", 0.8362, 0.0008, 0.5714], ["N", 0.6679, 0.1674, 0.5709], ["N", 0.8302, 0.5014, 0.5703], ["N", 0.0015, 0.832, 0.5729], ["N", 0.9985, 0.3313, 0.5701], ["Ga", 0.1659, 0.6669, 0.5306], ["Ga", 0.3328, 0.9992, 0.5311], ["Ga", 0.1671, 0.1661, 0.5315], ["Ga", 0.333, 0.4989, 0.5314], ["Ga", 0.5, 0.8338, 0.5301], ["Ga", 0.4988, 0.3346, 0.5312], ["Ga", 0.6665, 0.6664, 0.5315], ["Ga", 0.8341, 0.9997, 0.5309], ["Ga", 0.667, 0.1667, 0.5302], ["Ga", 0.8331, 0.5006, 0.5303], ["Ga", 0.0005, 0.8334, 0.5316], ["Ga", 0.0002, 0.3331, 0.5301], ["N", 0.0, 0.5, 0.5177], ["N", 0.1667, 0.8333, 0.5177], ["N", 0.0, 0.0, 0.5177], ["N", 0.1667, 0.3333, 0.5177], ["N", 0.3333, 0.6667, 0.5177], ["N", 0.3333, 0.1667, 0.5177], ["N", 0.5, 0.5, 0.5177], ["N", 0.6667, 0.8333, 0.5177], ["N", 0.5, 0.0, 0.5177], ["N", 0.6667, 0.3333, 0.5177], ["N", 0.8333, 0.6667, 0.5177], ["N", 0.8333, 0.1667, 0.5177], ["Ga", 0.0, 0.5, 0.4769], ["Ga", 0.1667, 0.8333, 0.4769], ["Ga", 0.0, 0.0, 0.4769], ["Ga", 0.1667, 0.3333, 0.4769], ["Ga", 0.3333, 0.6667, 0.4769], ["Ga", 0.3333, 0.1667, 0.4769], ["Ga", 0.5, 0.5, 0.4769], ["Ga", 0.6667, 0.8333, 0.4769], ["Ga", 0.5, 0.0, 0.4769], ["Ga", 0.6667, 0.3333, 0.4769], ["Ga", 0.8333, 0.6667, 0.4769], ["Ga", 0.8333, 0.1667, 0.4769], ["N", 0.1667, 0.6667, 0.4635], ["N", 0.3333, 1.0, 0.4635], ["N", 0.1667, 0.1667, 0.4635], ["N", 0.3333, 0.5, 0.4635], ["N", 0.5, 0.8333, 0.4635], ["N", 0.5, 0.3333, 0.4635], ["N", 0.6667, 0.6667, 0.4635], ["N", 0.8333, 1.0, 0.4635], ["N", 0.6667, 0.1667, 0.4635], ["N", 0.8333, 0.5, 0.4635], ["N", 0.0, 0.8333, 0.4635], ["N", 1.0, 0.3333, 0.4635], ["Ga", 0.1667, 0.6667, 0.4227], ["Ga", 0.3333, 1.0, 0.4227], ["Ga", 0.1667, 0.1667, 0.4227], ["Ga", 0.3333, 0.5, 0.4227], ["Ga", 0.5, 0.8333, 0.4227], ["Ga", 0.5, 0.3333, 0.4227], ["Ga", 0.6667, 0.6667, 0.4227], ["Ga", 0.8333, 1.0, 0.4227], ["Ga", 0.6667, 0.1667, 0.4227], ["Ga", 0.8333, 0.5, 0.4227], ["Ga", 0.0, 0.8333, 0.4227], ["Ga", 1.0, 0.3333, 0.4227], ["N", 0.0, 0.5, 0.4093], ["N", 0.1667, 0.8333, 0.4093], ["N", 0.0, 0.0, 0.4093], ["N", 0.1667, 0.3333, 0.4093], ["N", 0.3333, 0.6667, 0.4093], ["N", 0.3333, 0.1667, 0.4093], ["N", 0.5, 0.5, 0.4093], ["N", 0.6667, 0.8333, 0.4093], ["N", 0.5, 0.0, 0.4093], ["N", 0.6667, 0.3333, 0.4093], ["N", 0.8333, 0.6667, 0.4093], ["N", 0.8333, 0.1667, 0.4093], ["Ga", 0.0, 0.5, 0.3685], ["Ga", 0.1667, 0.8333, 0.3685], ["Ga", 0.0, 0.0, 0.3685], ["Ga", 0.1667, 0.3333, 0.3685], ["Ga", 0.3333, 0.6667, 0.3685], ["Ga", 0.3333, 0.1667, 0.3685], ["Ga", 0.5, 0.5, 0.3685], ["Ga", 0.6667, 0.8333, 0.3685], ["Ga", 0.5, 0.0, 0.3685], ["Ga", 0.6667, 0.3333, 0.3685], ["Ga", 0.8333, 0.6667, 0.3685], ["Ga", 0.8333, 0.1667, 0.3685], ["N", 0.1667, 0.6667, 0.3552], ["N", 0.3333, 1.0, 0.3552], ["N", 0.1667, 0.1667, 0.3552], ["N", 0.3333, 0.5, 0.3552], ["N", 0.5, 0.8333, 0.3552], ["N", 0.5, 0.3333, 0.3552], ["N", 0.6667, 0.6667, 0.3552], ["N", 0.8333, 1.0, 0.3552], ["N", 0.6667, 0.1667, 0.3552], ["N", 0.8333, 0.5, 0.3552], ["N", 0.0, 0.8333, 0.3552], ["N", 1.0, 0.3333, 0.3552], ["H", 0.3333, 1.0, 0.3339], ["H", 0.1667, 0.1667, 0.3339], ["H", 0.3333, 0.5, 0.3339], ["H", 0.5, 0.8333, 0.3339], ["H", 0.6667, 0.6667, 0.3339], ["H", 0.6667, 0.1667, 0.3339], ["H", 0.8333, 0.5, 0.3339], ["H", 0.0, 0.8333, 0.3339], ["H", 1.0, 0.3333, 0.3339], ["Ga", 0.9999, 0.5023, 0.9993], ["Ga", 0.1767, 0.8447, 0.996], ["Ga", 0.9981, 0.0009, 0.9986], ["Ga", 0.1615, 0.3285, 0.0005], ["Ga", 0.3388, 0.6719, 0.001], ["Ga", 0.3352, 0.1711, 0.0012], ["Ga", 0.5054, 0.502, 0.9993], ["Ga", 0.6699, 0.8333, 0.0025], ["Ga", 0.5055, 0.0008, 0.0022], ["Ga", 0.6707, 0.3365, 0.0006], ["Ga", 0.8412, 0.6671, 0.0004], ["Ga", 0.8313, 0.1633, 0.9991], ["N", 0.1696, 0.6727, 0.0115], ["N", 0.3404, 0.0054, 0.0137], ["N", 0.1648, 0.1677, 0.0142], ["N", 0.3335, 0.4965, 0.0108], ["N", 0.5039, 0.8355, 0.0154], ["N", 0.5028, 0.3376, 0.013], ["N", 0.6685, 0.6635, 0.0136], ["N", 0.8366, 0.0011, 0.0148], ["N", 0.6696, 0.1693, 0.0135], ["N", 0.8374, 0.5015, 0.0149], ["N", 0.0076, 0.8381, 0.012], ["N", 0.9993, 0.3335, 0.0127], ["Ga", 0.1664, 0.6683, 0.0531], ["Ga", 0.3336, 0.9999, 0.0542], ["Ga", 0.1655, 0.1662, 0.0544], ["Ga", 0.3335, 0.4992, 0.0537], ["Ga", 0.5009, 0.834, 0.0552], ["Ga", 0.5006, 0.3341, 0.0541], ["Ga", 0.6672, 0.666, 0.0543], ["Ga", 0.8348, 0.0007, 0.0545], ["Ga", 0.6677, 0.1672, 0.0542], ["Ga", 0.8342, 0.5005, 0.0546], ["Ga", 0.0018, 0.8347, 0.0532], ["Ga", 0.9993, 0.3332, 0.0538], ["N", 0.0, 0.5, 0.0675], ["N", 0.1667, 0.8333, 0.0675], ["N", 0.0, 0.0, 0.0675], ["N", 0.1667, 0.3333, 0.0675], ["N", 0.3333, 0.6667, 0.0675], ["N", 0.3333, 0.1667, 0.0675], ["N", 0.5, 0.5, 0.0675], ["N", 0.6667, 0.8333, 0.0675], ["N", 0.5, 0.0, 0.0675], ["N", 0.6667, 0.3333, 0.0675], ["N", 0.8333, 0.6667, 0.0675], ["N", 0.8333, 0.1667, 0.0675], ["Ga", 0.0, 0.5, 0.1083], ["Ga", 0.1667, 0.8333, 0.1083], ["Ga", 0.0, 0.0, 0.1083], ["Ga", 0.1667, 0.3333, 0.1083], ["Ga", 0.3333, 0.6667, 0.1083], ["Ga", 0.3333, 0.1667, 0.1083], ["Ga", 0.5, 0.5, 0.1083], ["Ga", 0.6667, 0.8333, 0.1083], ["Ga", 0.5, 0.0, 0.1083], ["Ga", 0.6667, 0.3333, 0.1083], ["Ga", 0.8333, 0.6667, 0.1083], ["Ga", 0.8333, 0.1667, 0.1083], ["N", 0.1667, 0.6667, 0.1217], ["N", 0.3333, 1.0, 0.1217], ["N", 0.1667, 0.1667, 0.1217], ["N", 0.3333, 0.5, 0.1217], ["N", 0.5, 0.8333, 0.1217], ["N", 0.5, 0.3333, 0.1217], ["N", 0.6667, 0.6667, 0.1217], ["N", 0.8333, 1.0, 0.1217], ["N", 0.6667, 0.1667, 0.1217], ["N", 0.8333, 0.5, 0.1217], ["N", 0.0, 0.8333, 0.1217], ["N", 1.0, 0.3333, 0.1217], ["Ga", 0.1667, 0.6667, 0.1625], ["Ga", 0.3333, 1.0, 0.1625], ["Ga", 0.1667, 0.1667, 0.1625], ["Ga", 0.3333, 0.5, 0.1625], ["Ga", 0.5, 0.8333, 0.1625], ["Ga", 0.5, 0.3333, 0.1625], ["Ga", 0.6667, 0.6667, 0.1625], ["Ga", 0.8333, 1.0, 0.1625], ["Ga", 0.6667, 0.1667, 0.1625], ["Ga", 0.8333, 0.5, 0.1625], ["Ga", 0.0, 0.8333, 0.1625], ["Ga", 1.0, 0.3333, 0.1625], ["N", 0.0, 0.5, 0.1759], ["N", 0.1667, 0.8333, 0.1759], ["N", 0.0, 0.0, 0.1759], ["N", 0.1667, 0.3333, 0.1759], ["N", 0.3333, 0.6667, 0.1759], ["N", 0.3333, 0.1667, 0.1759], ["N", 0.5, 0.5, 0.1759], ["N", 0.6667, 0.8333, 0.1759], ["N", 0.5, 0.0, 0.1759], ["N", 0.6667, 0.3333, 0.1759], ["N", 0.8333, 0.6667, 0.1759], ["N", 0.8333, 0.1667, 0.1759], ["Ga", 0.0, 0.5, 0.2167], ["Ga", 0.1667, 0.8333, 0.2167], ["Ga", 0.0, 0.0, 0.2167], ["Ga", 0.1667, 0.3333, 0.2167], ["Ga", 0.3333, 0.6667, 0.2167], ["Ga", 0.3333, 0.1667, 0.2167], ["Ga", 0.5, 0.5, 0.2167], ["Ga", 0.6667, 0.8333, 0.2167], ["Ga", 0.5, 0.0, 0.2167], ["Ga", 0.6667, 0.3333, 0.2167], ["Ga", 0.8333, 0.6667, 0.2167], ["Ga", 0.8333, 0.1667, 0.2167], ["N", 0.1667, 0.6667, 0.23], ["N", 0.3333, 1.0, 0.23], ["N", 0.1667, 0.1667, 0.23], ["N", 0.3333, 0.5, 0.23], ["N", 0.5, 0.8333, 0.23], ["N", 0.5, 0.3333, 0.23], ["N", 0.6667, 0.6667, 0.23], ["N", 0.8333, 1.0, 0.23], ["N", 0.6667, 0.1667, 0.23], ["N", 0.8333, 0.5, 0.23], ["N", 0.0, 0.8333, 0.23], ["N", 1.0, 0.3333, 0.23], ["H", 0.3333, 1.0, 0.2513], ["H", 0.1667, 0.1667, 0.2513], ["H", 0.3333, 0.5, 0.2513], ["H", 0.5, 0.8333, 0.2513], ["H", 0.6667, 0.6667, 0.2513], ["H", 0.6667, 0.1667, 0.2513], ["H", 0.8333, 0.5, 0.2513], ["H", 0.0, 0.8333, 0.2513], ["H", 1.0, 0.3333, 0.2513], ["O", 0.8856, 0.4439, 0.8647], ["O", 0.0148, 0.874, 0.7313], ["N", 0.6993, 0.3225, 0.7137], ["N", 0.3858, 0.4335, 0.7512], ["Si", 0.3754, 0.1945, 0.9103], ["N", 0.9881, 0.41, 0.7007], ["Si", 0.6653, 0.0, 0.6364], ["N", 0.8128, 0.1165, 0.9605], ["O", 0.3555, 0.8266, 0.9217], ["O", 0.4958, 0.5563, 0.6257], ["Si", 0.3086, 0.7554, 0.7824], ["O", 0.4707, 0.3534, 0.7961], ["N", 0.1646, 0.7165, 0.8025], ["N", 0.6631, 0.3365, 0.6221], ["Si", 0.8501, 0.3723, 0.8964], ["Si", 0.3663, 0.3334, 0.722], ["Si", 0.9444, 0.8361, 0.7614], ["O", 0.6644, 0.4438, 0.8448], ["Si", 0.4894, 0.508, 0.9193], ["N", 0.333, 0.6855, 0.6211], ["O", 0.5569, 0.5476, 0.9519], ["O", 0.5246, 0.9832, 0.9612], ["Al", 0.2806, 0.8494, 0.8275], ["O", 0.8501, 0.3806, 0.7572], ["N", 0.5904, 0.5108, 0.8907], ["Si", 0.8215, 0.4621, 0.6326], ["N", 0.0412, 0.8973, 0.7917], ["Si", 0.5218, 0.389, 0.8651], ["O", 0.0176, 0.9396, 0.8451], ["O", 0.1449, 0.6131, 0.6625], ["O", 0.2493, 0.6138, 0.7116], ["O", 0.9315, 0.121, 0.9118], ["Si", 0.0554, 0.4329, 0.9398], ["O", 0.9227, 0.6711, 0.7707], ["N", 0.9118, 0.6069, 0.7163], ["O", 0.9886, 0.3844, 0.9092], ["O", 0.1754, 0.8357, 0.8555], ["Si", 0.1493, 0.5091, 0.6862], ["O", 0.4456, 0.1082, 0.9245], ["N", 0.9958, 0.9995, 0.6257], ["N", 0.6821, 0.8297, 0.9637], ["Si", 0.9626, 0.1354, 0.9452], ["Si", 0.015, 0.8016, 0.8548], ["O", 0.3266, 0.6213, 0.7784], ["O", 0.4606, 0.8674, 0.7118], ["Si", 0.8194, 0.4927, 0.9501], ["O", 0.7302, 0.8598, 0.8147], ["O", 0.2265, 0.1456, 0.8169], ["N", 0.8275, 0.6495, 0.961], ["O", 0.5233, 0.2026, 0.6701], ["Al", 0.9743, 0.3342, 0.7359], ["O", 0.3876, 0.6995, 0.9651], ["Si", 0.0617, 0.027, 0.8154], ["O", 0.8245, 0.1231, 0.6255], ["O", 0.5955, 0.8776, 0.771], ["O", 0.2052, 0.1372, 0.6671], ["N", 0.6549, 0.9518, 0.913], ["Si", 0.8618, 0.4551, 0.6975], ["Si", 0.25, 0.7435, 0.6424], ["O", 0.9914, 0.1631, 0.6696], ["O", 0.1918, 0.8196, 0.7064], ["N", 0.6269, 0.8465, 0.6222], ["O", 0.2093, 0.0814, 0.9152], ["Si", 0.6714, 0.7965, 0.7843], ["Si", 0.8003, 0.0243, 0.8269], ["Si", 0.6179, 0.7918, 0.9022], ["Si", 0.1552, 0.2404, 0.6806], ["Al", 0.5423, 0.5736, 0.6748], ["O", 0.3719, 0.863, 0.6622], ["N", 0.8753, 0.6832, 0.8733], ["O", 0.7974, 0.8286, 0.7621], ["Al", 0.0996, 0.9709, 0.6519], ["O", 0.5778, 0.6285, 0.7866], ["N", 0.4892, 0.4179, 0.6951], ["N", 0.4241, 0.9028, 0.8033], ["O", 0.3077, 0.1906, 0.9646], ["N", 0.7452, 0.7563, 0.9166], ["Si", 0.67, 0.9674, 0.9492], ["N", 0.0251, 0.0323, 0.9589], ["O", 0.6559, 0.4816, 0.7564], ["O", 0.9342, 0.6629, 0.8273], ["N", 0.8027, 0.0489, 0.86], ["O", 0.596, 0.1213, 0.7634], ["N", 0.4605, 0.6493, 0.9128], ["Si", 0.1833, 0.0499, 0.9493], ["Si", 0.2645, 0.4562, 0.7705], ["Si", 0.4813, 0.6941, 0.6341], ["O", 0.4203, 0.2163, 0.724], ["O", 0.0982, 0.2828, 0.6208], ["O", 0.7148, 0.0851, 0.8082], ["Si", 0.8514, 0.6697, 0.66], ["O", 0.643, 0.9876, 0.6698], ["Si", 0.7296, 0.6768, 0.8862], ["O", 0.2894, 0.8057, 0.7525], ["O", 0.3799, 0.3417, 0.9195], ["N", 0.8288, 0.5032, 0.6664], ["O", 0.1993, 0.2536, 0.7137], ["Si", 0.2959, 0.7739, 0.72], ["O", 0.211, 0.4095, 0.6747], ["O", 0.8449, 0.6298, 0.6245], ["O", 0.3981, 0.3807, 0.8455], ["O", 0.4504, 0.2337, 0.8793], ["O", 0.0798, 0.3064, 0.9545], ["O", 0.7164, 0.6751, 0.6683], ["N", 0.9983, 0.8105, 0.6729], ["Si", 0.9841, 0.1413, 0.6357], ["Si", 0.4941, 0.8511, 0.6796], ["Si", 0.5293, 0.4765, 0.7723], ["N", 0.2293, 0.9225, 0.9584], ["Si", 0.0272, 0.734, 0.7977], ["O", 0.2048, 0.5501, 0.9297], ["Si", 0.3821, 0.9593, 0.9411], ["O", 0.6569, 0.7593, 0.8708], ["O", 0.3801, 0.1523, 0.6221], ["O", 0.2522, 0.3854, 0.8012], ["Si", 0.5865, 0.0059, 0.7867], ["Si", 0.8277, 0.5385, 0.8523], ["O", 0.6815, 0.3601, 0.9632], ["N", 0.9685, 0.4882, 0.9604], ["O", 0.1757, 0.8225, 0.6259], ["O", 0.9596, 0.0892, 0.8115], ["Al", 0.8199, 0.5195, 0.7478], ["Si", 0.353, 0.6845, 0.9327], ["Si", 0.3345, 0.3148, 0.8151], ["Si", 0.7206, 0.2289, 0.7423], ["Si", 0.7907, 0.0859, 0.8923], ["Si", 0.5267, 0.1928, 0.6365], ["N", 0.4799, 0.6967, 0.6699], ["O", 0.1165, 0.3897, 0.7563], ["O", 0.8226, 0.1691, 0.7346], ["O", 0.8049, 0.4645, 0.9159], ["O", 0.5576, 0.0583, 0.6245], ["Si", 0.0275, 0.7745, 0.7064], ["O", 0.7446, 0.2082, 0.8944], ["Si", 0.7164, 0.706, 0.95], ["Si", 0.5403, 0.2906, 0.699], ["O", 0.9503, 0.4553, 0.6195]]}, "structure_after_r2scan": {"lattice_angstrom": [[9.567, 5.524, 0.0], [-9.567, 5.524, 0.0], [0.0, 0.0, 47.946]], "sites_fractional": [["Ga", 0.9944, 0.4937, 0.583], ["Ga", 0.166, 0.8273, 0.5867], ["Ga", 0.0002, 0.996, 0.5873], ["Ga", 0.1603, 0.3266, 0.5854], ["Ga", 0.3259, 0.6641, 0.5833], ["Ga", 0.3358, 0.1649, 0.5856], ["Ga", 0.4967, 0.5038, 0.5876], ["Ga", 0.6647, 0.8359, 0.5848], ["Ga", 0.5, 0.9985, 0.5836], ["Ga", 0.6624, 0.3328, 0.5832], ["Ga", 0.8327, 0.665, 0.5854], ["Ga", 0.8337, 0.1662, 0.5831], ["N", 0.159, 0.6621, 0.5709], ["N", 0.3316, 0.9951, 0.5722], ["N", 0.1682, 0.1623, 0.5725], ["N", 0.328, 0.4949, 0.5723], ["N", 0.4965, 0.8328, 0.57], ["N", 0.4964, 0.3375, 0.5721], ["N", 0.6668, 0.6676, 0.5731], ["N", 0.8349, 0.9995, 0.5717], ["N", 0.6666, 0.1656, 0.5711], ["N", 0.8289, 0.4999, 0.5705], ["N", 0.0005, 0.8305, 0.5732], ["N", 0.9973, 0.3298, 0.5703], ["Ga", 0.1658, 0.6667, 0.5307], ["Ga", 0.3327, 0.999, 0.5313], ["Ga", 0.167, 0.166, 0.5318], ["Ga", 0.3327, 0.4986, 0.5315], ["Ga", 0.4997, 0.8336, 0.5303], ["Ga", 0.4987, 0.3345, 0.5314], ["Ga", 0.6665, 0.6663, 0.5317], ["Ga", 0.834, 0.9996, 0.5311], ["Ga", 0.667, 0.1665, 0.5304], ["Ga", 0.8329, 0.5006, 0.5305], ["Ga", 0.0003, 0.8333, 0.5319], ["Ga", 0.0001, 0.333, 0.5303], ["N", 0.0, 0.5, 0.5177], ["N", 0.1667, 0.8333, 0.5177], ["N", 0.0, 0.0, 0.5177], ["N", 0.1667, 0.3333, 0.5177], ["N", 0.3333, 0.6667, 0.5177], ["N", 0.3333, 0.1667, 0.5177], ["N", 0.5, 0.5, 0.5177], ["N", 0.6667, 0.8333, 0.5177], ["N", 0.5, 0.0, 0.5177], ["N", 0.6667, 0.3333, 0.5177], ["N", 0.8333, 0.6667, 0.5177], ["N", 0.8333, 0.1667, 0.5177], ["Ga", 0.0, 0.5, 0.4769], ["Ga", 0.1667, 0.8333, 0.4769], ["Ga", 0.0, 0.0, 0.4769], ["Ga", 0.1667, 0.3333, 0.4769], ["Ga", 0.3333, 0.6667, 0.4769], ["Ga", 0.3333, 0.1667, 0.4769], ["Ga", 0.5, 0.5, 0.4769], ["Ga", 0.6667, 0.8333, 0.4769], ["Ga", 0.5, 0.0, 0.4769], ["Ga", 0.6667, 0.3333, 0.4769], ["Ga", 0.8333, 0.6667, 0.4769], ["Ga", 0.8333, 0.1667, 0.4769], ["N", 0.1667, 0.6667, 0.4635], ["N", 0.3333, 1.0, 0.4635], ["N", 0.1667, 0.1667, 0.4635], ["N", 0.3333, 0.5, 0.4635], ["N", 0.5, 0.8333, 0.4635], ["N", 0.5, 0.3333, 0.4635], ["N", 0.6667, 0.6667, 0.4635], ["N", 0.8333, 1.0, 0.4635], ["N", 0.6667, 0.1667, 0.4635], ["N", 0.8333, 0.5, 0.4635], ["N", 0.0, 0.8333, 0.4635], ["N", 1.0, 0.3333, 0.4635], ["Ga", 0.1667, 0.6667, 0.4227], ["Ga", 0.3333, 1.0, 0.4227], ["Ga", 0.1667, 0.1667, 0.4227], ["Ga", 0.3333, 0.5, 0.4227], ["Ga", 0.5, 0.8333, 0.4227], ["Ga", 0.5, 0.3333, 0.4227], ["Ga", 0.6667, 0.6667, 0.4227], ["Ga", 0.8333, 1.0, 0.4227], ["Ga", 0.6667, 0.1667, 0.4227], ["Ga", 0.8333, 0.5, 0.4227], ["Ga", 0.0, 0.8333, 0.4227], ["Ga", 1.0, 0.3333, 0.4227], ["N", 0.0, 0.5, 0.4093], ["N", 0.1667, 0.8333, 0.4093], ["N", 0.0, 0.0, 0.4093], ["N", 0.1667, 0.3333, 0.4093], ["N", 0.3333, 0.6667, 0.4093], ["N", 0.3333, 0.1667, 0.4093], ["N", 0.5, 0.5, 0.4093], ["N", 0.6667, 0.8333, 0.4093], ["N", 0.5, 0.0, 0.4093], ["N", 0.6667, 0.3333, 0.4093], ["N", 0.8333, 0.6667, 0.4093], ["N", 0.8333, 0.1667, 0.4093], ["Ga", 0.0, 0.5, 0.3685], ["Ga", 0.1667, 0.8333, 0.3685], ["Ga", 0.0, 0.0, 0.3685], ["Ga", 0.1667, 0.3333, 0.3685], ["Ga", 0.3333, 0.6667, 0.3685], ["Ga", 0.3333, 0.1667, 0.3685], ["Ga", 0.5, 0.5, 0.3685], ["Ga", 0.6667, 0.8333, 0.3685], ["Ga", 0.5, 0.0, 0.3685], ["Ga", 0.6667, 0.3333, 0.3685], ["Ga", 0.8333, 0.6667, 0.3685], ["Ga", 0.8333, 0.1667, 0.3685], ["N", 0.1667, 0.6667, 0.3552], ["N", 0.3333, 1.0, 0.3552], ["N", 0.1667, 0.1667, 0.3552], ["N", 0.3333, 0.5, 0.3552], ["N", 0.5, 0.8333, 0.3552], ["N", 0.5, 0.3333, 0.3552], ["N", 0.6667, 0.6667, 0.3552], ["N", 0.8333, 1.0, 0.3552], ["N", 0.6667, 0.1667, 0.3552], ["N", 0.8333, 0.5, 0.3552], ["N", 0.0, 0.8333, 0.3552], ["N", 1.0, 0.3333, 0.3552], ["H", 0.3333, 1.0, 0.3339], ["H", 0.1667, 0.1667, 0.3339], ["H", 0.3333, 0.5, 0.3339], ["H", 0.5, 0.8333, 0.3339], ["H", 0.6667, 0.6667, 0.3339], ["H", 0.6667, 0.1667, 0.3339], ["H", 0.8333, 0.5, 0.3339], ["H", 0.0, 0.8333, 0.3339], ["H", 1.0, 0.3333, 0.3339], ["Ga", 0.9993, 0.5021, 0.9994], ["Ga", 0.1751, 0.8444, 0.9962], ["Ga", 0.9978, 0.0017, 0.9989], ["Ga", 0.1611, 0.3284, 0.0005], ["Ga", 0.3375, 0.6717, 0.0014], ["Ga", 0.3343, 0.1712, 0.0013], ["Ga", 0.5049, 0.5021, 0.9987], ["Ga", 0.6688, 0.8335, 0.0027], ["Ga", 0.5039, 0.0007, 0.0022], ["Ga", 0.67, 0.3366, 0.0007], ["Ga", 0.8402, 0.6667, 0.0007], ["Ga", 0.8303, 0.1631, 0.9993], ["N", 0.1687, 0.6727, 0.0119], ["N", 0.3395, 0.0055, 0.0137], ["N", 0.1645, 0.168, 0.0144], ["N", 0.3334, 0.497, 0.011], ["N", 0.5029, 0.8358, 0.0155], ["N", 0.5023, 0.3378, 0.013], ["N", 0.6678, 0.6638, 0.0137], ["N", 0.8361, 0.0012, 0.0149], ["N", 0.6685, 0.1688, 0.0135], ["N", 0.8369, 0.5013, 0.0151], ["N", 0.0067, 0.8383, 0.0122], ["N", 0.9987, 0.3332, 0.0128], ["Ga", 0.1661, 0.6683, 0.0532], ["Ga", 0.3336, 1.0, 0.0541], ["Ga", 0.1655, 0.1664, 0.0545], ["Ga", 0.3335, 0.499, 0.0537], ["Ga", 0.5007, 0.8341, 0.0552], ["Ga", 0.5005, 0.3343, 0.054], ["Ga", 0.6669, 0.6658, 0.0543], ["Ga", 0.8348, 0.0007, 0.0546], ["Ga", 0.6674, 0.1671, 0.0542], ["Ga", 0.8341, 0.5004, 0.0547], ["Ga", 0.0017, 0.8347, 0.0532], ["Ga", 0.9992, 0.3332, 0.0538], ["N", 0.0, 0.5, 0.0675], ["N", 0.1667, 0.8333, 0.0675], ["N", 0.0, 0.0, 0.0675], ["N", 0.1667, 0.3333, 0.0675], ["N", 0.3333, 0.6667, 0.0675], ["N", 0.3333, 0.1667, 0.0675], ["N", 0.5, 0.5, 0.0675], ["N", 0.6667, 0.8333, 0.0675], ["N", 0.5, 0.0, 0.0675], ["N", 0.6667, 0.3333, 0.0675], ["N", 0.8333, 0.6667, 0.0675], ["N", 0.8333, 0.1667, 0.0675], ["Ga", 0.0, 0.5, 0.1083], ["Ga", 0.1667, 0.8333, 0.1083], ["Ga", 0.0, 0.0, 0.1083], ["Ga", 0.1667, 0.3333, 0.1083], ["Ga", 0.3333, 0.6667, 0.1083], ["Ga", 0.3333, 0.1667, 0.1083], ["Ga", 0.5, 0.5, 0.1083], ["Ga", 0.6667, 0.8333, 0.1083], ["Ga", 0.5, 0.0, 0.1083], ["Ga", 0.6667, 0.3333, 0.1083], ["Ga", 0.8333, 0.6667, 0.1083], ["Ga", 0.8333, 0.1667, 0.1083], ["N", 0.1667, 0.6667, 0.1217], ["N", 0.3333, 1.0, 0.1217], ["N", 0.1667, 0.1667, 0.1217], ["N", 0.3333, 0.5, 0.1217], ["N", 0.5, 0.8333, 0.1217], ["N", 0.5, 0.3333, 0.1217], ["N", 0.6667, 0.6667, 0.1217], ["N", 0.8333, 1.0, 0.1217], ["N", 0.6667, 0.1667, 0.1217], ["N", 0.8333, 0.5, 0.1217], ["N", 0.0, 0.8333, 0.1217], ["N", 1.0, 0.3333, 0.1217], ["Ga", 0.1667, 0.6667, 0.1625], ["Ga", 0.3333, 1.0, 0.1625], ["Ga", 0.1667, 0.1667, 0.1625], ["Ga", 0.3333, 0.5, 0.1625], ["Ga", 0.5, 0.8333, 0.1625], ["Ga", 0.5, 0.3333, 0.1625], ["Ga", 0.6667, 0.6667, 0.1625], ["Ga", 0.8333, 1.0, 0.1625], ["Ga", 0.6667, 0.1667, 0.1625], ["Ga", 0.8333, 0.5, 0.1625], ["Ga", 0.0, 0.8333, 0.1625], ["Ga", 1.0, 0.3333, 0.1625], ["N", 0.0, 0.5, 0.1759], ["N", 0.1667, 0.8333, 0.1759], ["N", 0.0, 0.0, 0.1759], ["N", 0.1667, 0.3333, 0.1759], ["N", 0.3333, 0.6667, 0.1759], ["N", 0.3333, 0.1667, 0.1759], ["N", 0.5, 0.5, 0.1759], ["N", 0.6667, 0.8333, 0.1759], ["N", 0.5, 0.0, 0.1759], ["N", 0.6667, 0.3333, 0.1759], ["N", 0.8333, 0.6667, 0.1759], ["N", 0.8333, 0.1667, 0.1759], ["Ga", 0.0, 0.5, 0.2167], ["Ga", 0.1667, 0.8333, 0.2167], ["Ga", 0.0, 0.0, 0.2167], ["Ga", 0.1667, 0.3333, 0.2167], ["Ga", 0.3333, 0.6667, 0.2167], ["Ga", 0.3333, 0.1667, 0.2167], ["Ga", 0.5, 0.5, 0.2167], ["Ga", 0.6667, 0.8333, 0.2167], ["Ga", 0.5, 0.0, 0.2167], ["Ga", 0.6667, 0.3333, 0.2167], ["Ga", 0.8333, 0.6667, 0.2167], ["Ga", 0.8333, 0.1667, 0.2167], ["N", 0.1667, 0.6667, 0.23], ["N", 0.3333, 1.0, 0.23], ["N", 0.1667, 0.1667, 0.23], ["N", 0.3333, 0.5, 0.23], ["N", 0.5, 0.8333, 0.23], ["N", 0.5, 0.3333, 0.23], ["N", 0.6667, 0.6667, 0.23], ["N", 0.8333, 1.0, 0.23], ["N", 0.6667, 0.1667, 0.23], ["N", 0.8333, 0.5, 0.23], ["N", 0.0, 0.8333, 0.23], ["N", 1.0, 0.3333, 0.23], ["H", 0.3333, 1.0, 0.2513], ["H", 0.1667, 0.1667, 0.2513], ["H", 0.3333, 0.5, 0.2513], ["H", 0.5, 0.8333, 0.2513], ["H", 0.6667, 0.6667, 0.2513], ["H", 0.6667, 0.1667, 0.2513], ["H", 0.8333, 0.5, 0.2513], ["H", 0.0, 0.8333, 0.2513], ["H", 1.0, 0.3333, 0.2513], ["O", 0.8838, 0.4412, 0.8653], ["O", 0.0125, 0.8691, 0.7327], ["N", 0.6943, 0.3159, 0.7142], ["N", 0.3825, 0.4266, 0.7524], ["Si", 0.3724, 0.194, 0.9106], ["N", 0.9845, 0.4063, 0.7017], ["Si", 0.6611, 0.9975, 0.6368], ["N", 0.8103, 0.1161, 0.9608], ["O", 0.3527, 0.8259, 0.9216], ["O", 0.4953, 0.5537, 0.6255], ["Si", 0.3061, 0.7506, 0.7831], ["O", 0.4674, 0.3491, 0.7976], ["N", 0.1639, 0.7094, 0.804], ["N", 0.661, 0.3339, 0.6226], ["Si", 0.8467, 0.3702, 0.8968], ["Si", 0.3621, 0.3275, 0.7231], ["Si", 0.9453, 0.8324, 0.763], ["O", 0.6628, 0.4432, 0.8458], ["Si", 0.4871, 0.5072, 0.9198], ["N", 0.3301, 0.6781, 0.6215], ["O", 0.5545, 0.547, 0.9526], ["O", 0.5213, 0.9821, 0.9613], ["Al", 0.2825, 0.843, 0.8288], ["O", 0.8463, 0.3752, 0.7576], ["N", 0.5894, 0.5094, 0.8919], ["Si", 0.8194, 0.4598, 0.6331], ["N", 0.0425, 0.893, 0.7933], ["Si", 0.5203, 0.3894, 0.8659], ["O", 0.0171, 0.9361, 0.8466], ["O", 0.142, 0.608, 0.6631], ["O", 0.2462, 0.6099, 0.7124], ["O", 0.929, 0.1204, 0.9123], ["Si", 0.0544, 0.433, 0.9398], ["O", 0.9245, 0.6669, 0.7718], ["N", 0.9047, 0.6015, 0.7172], ["O", 0.9848, 0.3816, 0.9096], ["O", 0.1745, 0.8293, 0.8565], ["Si", 0.1453, 0.5056, 0.6872], ["O", 0.442, 0.1069, 0.9249], ["N", 0.9922, 0.9984, 0.6265], ["N", 0.6775, 0.8284, 0.9639], ["Si", 0.9602, 0.1354, 0.9454], ["Si", 0.0153, 0.7985, 0.8561], ["O", 0.3243, 0.6169, 0.7784], ["O", 0.4549, 0.8645, 0.7119], ["Si", 0.8192, 0.4933, 0.9503], ["O", 0.7267, 0.8547, 0.816], ["O", 0.2248, 0.1443, 0.8189], ["N", 0.825, 0.6483, 0.9614], ["O", 0.5191, 0.199, 0.6705], ["Al", 0.9706, 0.329, 0.7368], ["O", 0.3782, 0.6995, 0.9652], ["Si", 0.0614, 0.0233, 0.8169], ["O", 0.8209, 0.121, 0.626], ["O", 0.5961, 0.8727, 0.7716], ["O", 0.2012, 0.1342, 0.6685], ["N", 0.6532, 0.9512, 0.9133], ["Si", 0.8575, 0.4501, 0.6984], ["Si", 0.2459, 0.7359, 0.6425], ["O", 0.9888, 0.1618, 0.6701], ["O", 0.1859, 0.8131, 0.7069], ["N", 0.6238, 0.8445, 0.6226], ["O", 0.2064, 0.0809, 0.9155], ["Si", 0.6696, 0.7911, 0.7855], ["Si", 0.7989, 0.0203, 0.8275], ["Si", 0.6176, 0.7915, 0.9027], ["Si", 0.152, 0.2385, 0.6817], ["Al", 0.5381, 0.5703, 0.6766], ["O", 0.3674, 0.8578, 0.6621], ["N", 0.8744, 0.6804, 0.8743], ["O", 0.7973, 0.822, 0.7639], ["Al", 0.0891, 0.9691, 0.6539], ["O", 0.5746, 0.6231, 0.788], ["N", 0.4842, 0.4125, 0.6961], ["N", 0.4224, 0.8968, 0.8036], ["O", 0.3052, 0.1889, 0.9648], ["N", 0.7432, 0.7552, 0.9172], ["Si", 0.6672, 0.967, 0.9492], ["N", 0.023, 0.0328, 0.9592], ["O", 0.6533, 0.4758, 0.758], ["O", 0.9336, 0.6588, 0.8284], ["N", 0.8031, 0.0486, 0.8605], ["O", 0.5935, 0.1154, 0.7639], ["N", 0.4599, 0.6498, 0.9135], ["Si", 0.1804, 0.0488, 0.9495], ["Si", 0.2611, 0.4511, 0.7714], ["Si", 0.4796, 0.6897, 0.6344], ["O", 0.4146, 0.2093, 0.7245], ["O", 0.0951, 0.2816, 0.6211], ["O", 0.7141, 0.0805, 0.8085], ["Si", 0.8471, 0.6646, 0.6609], ["O", 0.6379, 0.9843, 0.6701], ["Si", 0.7291, 0.6755, 0.8869], ["O", 0.2829, 0.7998, 0.7532], ["O", 0.377, 0.341, 0.9202], ["N", 0.828, 0.4995, 0.6669], ["O", 0.195, 0.2499, 0.7148], ["Si", 0.291, 0.7697, 0.7208], ["O", 0.2081, 0.4066, 0.6757], ["O", 0.8408, 0.6267, 0.6252], ["O", 0.3964, 0.3827, 0.8467], ["O", 0.4478, 0.2333, 0.8799], ["O", 0.0773, 0.3064, 0.955], ["O", 0.7111, 0.6674, 0.6693], ["N", 0.992, 0.8065, 0.6741], ["Si", 0.9812, 0.1412, 0.6362], ["Si", 0.4888, 0.8471, 0.6799], ["Si", 0.5261, 0.4711, 0.7737], ["N", 0.2256, 0.9205, 0.9585], ["Si", 0.0281, 0.7292, 0.799], ["O", 0.2037, 0.5468, 0.9289], ["Si", 0.3785, 0.9574, 0.9412], ["O", 0.6561, 0.7574, 0.8714], ["O", 0.3777, 0.1517, 0.6224], ["O", 0.2496, 0.3829, 0.8024], ["Si", 0.5845, 0.9998, 0.7872], ["Si", 0.8263, 0.5365, 0.8531], ["O", 0.6825, 0.3598, 0.9634], ["N", 0.9696, 0.4904, 0.9604], ["O", 0.1708, 0.8112, 0.6255], ["O", 0.9579, 0.0831, 0.8123], ["Al", 0.8174, 0.5159, 0.7493], ["Si", 0.3498, 0.6837, 0.9327], ["Si", 0.3317, 0.313, 0.8166], ["Si", 0.7167, 0.2231, 0.7427], ["Si", 0.7888, 0.0854, 0.8924], ["Si", 0.5236, 0.1907, 0.6369], ["N", 0.4776, 0.6936, 0.6703], ["O", 0.1126, 0.3826, 0.7572], ["O", 0.8195, 0.1641, 0.7352], ["O", 0.8037, 0.4639, 0.9163], ["O", 0.5546, 0.0566, 0.6248], ["Si", 0.022, 0.7691, 0.7076], ["O", 0.7408, 0.2062, 0.8952], ["Si", 0.7147, 0.7059, 0.9505], ["Si", 0.5355, 0.2854, 0.6997], ["O", 0.9482, 0.4544, 0.6196]]}, "definitions": "The barrier for holes is the channel's valence edge less the insulator's, and that for electrons is the insulator's conduction edge less the channel's. By our own rule, the glass's valence edge passes over one filled level for every 20 anions, which in oxides usually puts it 0.2 to 0.7 eV under the highest, and with nitrogen can put it further. Its conduction edge passes over up to as many empty levels that are spread over fewer than ten atoms.", "run_times": ["r²SCAN and HSE06 on the channel's crystal (4 atoms): 11 s on 16 vCPUs (Intel Xeon).", "melt, quench and vibrations of the glass with PET-MAD, 6 runs (121 atoms): 1,968 to 2,342 s each on 4 vCPUs (AMD EPYC).", "r²SCAN relaxation of the glass in the DFT code, 6 runs (121 atoms): 79 to 375 s each on 16 vCPUs (AMD EPYC, Intel Xeon).", "levels of the glass in the DFT code, once with HSE06 and twice with dielectric-dependent PBE0, 6 runs (121 atoms): 205 to 461 s each on 16 vCPUs (AMD EPYC, Intel Xeon).", "melt and quench of the insulator on the channel with PET-MAD, 10 runs (305 atoms): 994 to 2,190 s each on 16 vCPUs (AMD EPYC, Intel Xeon).", "r²SCAN relaxation of the stack in the DFT code, 10 runs (395 atoms): 376 to 1,124 s each on 16 vCPUs (AMD EPYC, Intel Xeon)."]}